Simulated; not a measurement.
{"formula": "CsMgCl3·6H2O", "space_group": "C2/c", "property": "second-order optical susceptibility", "method": {"name": "the symmetry of the structure as r²SCAN relaxed it, within 0.03 Å", "program": "dft", "known_error": "It is exact for that structure, but the relaxation can lose a weak distortion, and can't find one that the starting structure's symmetry forbids."}, "notes": ["The remaining notes are on the crystal's structure and ground state.", "The gap in r²SCAN is typically 20 to 30% too narrow, by our tests."], "structure": {"cell": {"a": 9.462, "b": 9.666, "c": 13.523, "beta": 90.35}, "sites": [["Cs", "4e", 0, 0.4818, 0.25], ["Mg", "4a", 0, 0, 0], ["O", "8f", 0.0842, 0.1887, 0.9623], ["O", "8f", 0.0971, 0.0107, 0.137], ["O", "8f", 0.1805, 0.093, 0.4441], ["H", "8f", 0.0519, 0.2814, 0.9793], ["H", "8f", 0.1244, 0.0708, 0.6748], ["H", "8f", 0.1404, 0.1997, 0.9027], ["H", "8f", 0.146, 0.0891, 0.1669], ["H", "8f", 0.1962, 0.1426, 0.3825], ["H", "8f", 0.2262, 0.4295, 0.5298], ["Cl", "4b", 0, 0.5, 0], ["Cl", "8f", 0.2331, 0.2487, 0.7547]], "relaxed_in": "r²SCAN", "starting_structure": "a measured one from the Crystallography Open Database"}, "values": {"powder_d_pm_per_V": 0.0, "largest_d_with_pump_and_harmonic_polarised_alike_pm_per_V": 0.0}, "ground_state": {"method": "r²SCAN", "program": "dft", "energy_above_hull_meV_per_atom": 0, "magnetic_order": "none"}, "notes_on_the_results": {"notes": ["It is zero, since the crystal has an inversion centre.", "The remaining notes are on the crystal's structure and ground state.", "The crystal's relaxation began in space group P1 with 46 atoms in the primitive cell, and ended within 0.03 Å of the higher symmetry of space group C2/c."]}}